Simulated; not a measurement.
{"formula": "LaPdSbO6", "space_group": "P312", "property": "point defect", "of": {"defect": "N on O's site"}, "method": {"name": "r²SCAN supercell at one k-point, searched from several starting structures in PBEsol, corrected for its size, and set against HSE06's band edges", "program": "VASP 6.6.1, with our DFT code for the band edges and the permittivity, our DFT code for the search for higher spins, and pydefect 0.10.1 for the correction", "known_error": "Twenty-four acceptors' levels were 0.26 eV from measured ones on average, and mostly too deep; formation energies were 0.5 eV off for Schottky and Frenkel pairs, nearly all in halides, and a like calculation of neutral oxygen vacancies was 0.8 eV off."}, "notes": ["Charges from +1 to −1 were calculated, in a supercell of 72 atoms whose images lie 10.5 Å apart. There, at one mean-value k-point, away from Γ, VASP relaxed nine defect structures with PBEsol, and then, with r²SCAN, the best at each charge that the defect held. A relaxation stops, often at its first step in the second functional, once it is predicted to gain under 4 meV more in the first or 8 meV in the second, and that gain is counted. One that runs out of steps may have up to 50 meV left. The size correction (after Kumagai and Oba) uses a static permittivity of 12.9 to 15.3 by axis.", "The remaining notes are on the crystal's structure and ground state.", "In our tests on compounds of Rh, Ir, Pd, Pt or Au with oxygen or a halogen, the gap in r²SCAN was typically 30 to 50% narrower than HSE06's, which may itself be too wide."], "caution": "Some of these results are doubtful; see the notes after them.", "values": {"host_band_gap_eV": 3.55, "stable_charges": null, "transition_levels": [{"charges": "+1/0", "above_valence_band_eV": null, "below_conduction_band_eV": null}, {"charges": "0/-1", "above_valence_band_eV": 2.5, "below_conduction_band_eV": 1.05}], "formation_energy_with_fermi_level_at_valence_band_top_eV": {"+1": null, "0": 4.5, "-1": 7.0}, "formation_energy_with_fermi_level_in_mid_gap_eV": 4.5, "growth_for_these_energies": {"chemical_potentials_from_elements_at_0_K_eV": {"N": -1.03, "O": -0.51}, "in_equilibrium_with": ["N₂ gas at 1000 K and 1 bar", "solid LaSbO₄ from the Materials Project", "solid PdO from the Materials Project"]}, "unpaired_electrons": {"+1": null, "0": 1, "-1": 0}, "capture_of_a_carrier": {"charge_before": -1, "captures": "hole", "zero_phonon_line_eV": 2.5, "relaxation_energy_eV": 0.78, "mean_phonon_energy_meV": 49, "huang_rhys_factor": 16.0, "classical_barrier_to_nonradiative_capture_eV": 0.95, "emission_peak_if_radiative_eV": 1.72, "emission_width_at_300_K_eV": 0.53}}, "structure": {"cell": {"a": 5.232, "c": 5.237}, "sites": [["La", "1a", 0, 0, 0], ["Pd", "1d", "1/3", "2/3", 0.5], ["Sb", "1f", "2/3", "1/3", 0.5], ["O", "6l", 0.3673, 0.0014, 0.7107]], "relaxed_in": "r²SCAN", "starting_structure": "a calculated one, made by putting other elements into a structure from the Materials Project or the Crystallography Open Database and relaxing it with the learned potential PET-OMat"}, "ground_state": {"method": "r²SCAN", "program": "our DFT code", "energy_above_hull_meV_per_atom": 0, "magnetic_order": "none"}, "notes_on_the_results": {"notes": ["Aligned by the mean electrostatic potential, HSE06's valence-band top lies 0.92 eV below r²SCAN's, and its conduction-band bottom 0.44 eV above r²SCAN's, whose gap is 2.19 eV with the supercell's settings. These values leave out spin–orbit coupling, which narrows the ground state's gap by 0.05 eV. Unless it is said below, a deep level stays put while those edges move, so its depth changes by that edge's shift.", "At a charge of −1, it has 1 Pd at 1.99 Å, 1 Sb at 1.99 Å and 1 La at 2.38 Å, where O had 1 Sb at 1.99 Å, 1 Pd at 2.00 Å and 1 La at 2.44 Å. At a charge of 0, with one unpaired electron and 77% of the atoms' spin on one N, it has 1 Pd at 1.94 Å, 1 Sb at 2.09 Å and 1 La at 2.57 Å, where O had 1 Sb at 1.99 Å, 1 Pd at 2.00 Å and 1 La at 2.44 Å. At a charge of +1, with two unpaired electrons and 51% of the atoms' spin on one N, it has 1 Pd at 1.89 Å, 1 Sb at 2.15 Å and 1 La at 2.65 Å, where O had 1 Sb at 1.99 Å, 1 Pd at 2.00 Å and 1 La at 2.44 Å.", "By these energies the crystal can't form from O₂ at 1000 K and 1 bar (−1.10 eV for O), so the growth that needs the least of that gas is taken, whether or not it is the best.", "Where a closed shell's last filled and first empty orbitals lay close in energy and were at least partly localised, our DFT code relaxed it in r²SCAN both without spin and as a triplet. For the charge of +1, where they lay 0.25 eV apart, the triplet was then relaxed in VASP too, and there it lies 0.31 eV lower than the closed shell, and so takes its place. No state with opposed spins and no net moment was sought.", "At a charge of −1 the defect can capture a hole from the valence-band top, which frees 2.50 eV. The atoms then move, by 3.5 amu^½ Å in mass-weighted distance, and give 0.78 eV to phonons, so the emission peaks at 1.72 eV. Of that relaxation, 0.27 eV is the correction for the cell's size, mostly for the ions' polarisation beyond it. The motion and its forces are only those within the cell. By the forces that set off that motion, the phonons' mean energy is 49 meV, and so the Huang–Rhys factor is 16. That makes the band 0.46 eV wide at half its height in the cold, and 0.53 eV at 300 K. The two states' parabolas cross 0.95 eV up, which is the classical barrier to capture without light. Any error in HSE06's gap passes into these energies. Stiff modes rule the phonons' mean energy, so the Huang–Rhys factor is a lower bound. The hole is taken from its band's edge, though by this method it first traps itself in this crystal, by 0.40 eV, which would lower the zero-phonon line by as much. In our tests in GaN, this method's emission peaks were 0.15 to 0.9 eV too low.", "This method gives each carrier all of its band edge's move from r²SCAN to HSE06, or none of it, though a carrier may really take a part. Carriers that several atoms near the defect share are given none, which may leave the calculated state too low at a charge of +1. So the energy at a charge of +1 turns on that, and isn't settled. That leaves the list of stable charges and the level (+1/0) unsettled.", "Each charge's spin was chosen at a k-point that splits degenerate levels, and in PBEsol unless another came close there or a triplet was run as above, so a higher one may be the true one. Only the nearest neighbours are listed, so longer bonds may be left out. In such a compound of Pd, HSE06's gap may be too wide as well as too narrow, and the levels' depths err with it. The edges' error also passes into the formation energies of charged states, and of those with a shallow or localised carrier.", "With two or more holes, this defect may have a lower structure than the search found, since the atoms around it can then bond or move in more ways than were tried. So the values that this is likeliest to change aren't given, and the others are for the structures that were found."]}, "run_times": {"this_property": ["Our DFT code, r²SCAN single point (9 atoms, 81 k-points): 6 s on 4 vCPUs (AMD EPYC).", "Our DFT code, HSE06 single point with band energies (9 atoms, 81 k-points, bands at 7 k-points): 1.8 min on 16 vCPUs (AMD EPYC).", "Our DFT code, r²SCAN single point with band energies (9 atoms, 6×6×6 k-mesh, bands at 4 k-points): 10 s on 4 vCPUs (AMD EPYC).", "Our DFT code, r²SCAN DFPT Γ-point phonons, permittivity and Born charges with their ground state (9 atoms, 5×5×5 k-mesh, further k-points of its own for the field's response): 99 s on 4 vCPUs (Intel Xeon Platinum 8259CL).", "pydefect, finite-size charge corrections, 11 runs: 2 to 4 s each on 4 vCPUs (AMD EPYC), summing to 27 s.", "Our DFT code, r²SCAN relaxation of a supercell's atoms, to compare its spins, 2 runs (72 atoms, 1 k-point): 69 s (2 steps) and 14 min (spin-polarised, 5 steps) on 4 vCPUs (Intel Xeon).", "Its runs, timed or not, include those on the perfect crystal, and any on an element, but not those behind its hull of competing phases."]}}